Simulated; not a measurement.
{"fragment": "Ta((CH3)3CN)(HN(CH3)2)(NH2)", "formula": "TaC6H18N3", "face": "ε-TaN(10-11)", "about": "Part of a network of reactions for the thermal atomic layer deposition of TaN on itself. The slab was cut from the crystal at rev-vdW-DF2's lattice (a = 5.210, c = 2.913 Å), and is 9.2 Å thick, with its lowest 58% of atoms held and N outermost. In rev-vdW-DF2 it had the lowest surface energy of 12 endings with the film's own formula, of 4 low-index faces that aren't polar, each in its smallest cell. In rev-vdW-DF2's tests of this slab with Cl, CO and an adatom, a finer k-mesh than the energies' moved an energy of adsorption by up to 0.02 eV (0.7%), a wider cell (where the site was the same) by 0.006 eV (0.3%), and more held layers by 0.03 eV (1.1%), where the percentages are of those energies' mean size. Vibrations are taken on a rigid slab, so by the reduced mass the stretch of a bond to one of its N, other than H's, can be a quarter or more too low. The film is taken to be this form of the crystal, though it may grow in another, or be amorphous.", "method": "Plane-wave PAW DFT. rev-vdW-DF2 made the structures and vibrations, from starts that learned potentials proposed, and r²SCAN+rVV10, optB88-vdW and RPBE are single points on those structures. optB88-vdW is close kin to rev-vdW-DF2, so their agreement shows little, and RPBE has no dispersion, so it binds large fragments too weakly. A star marks what is adsorbed. Each fragment is alone in its cell on a clean face, where a film that grows is crowded and rough. Energies are electronic, with no zero-point energy unless they say so. The slab is Ta84N84, with its lowest 98 atoms held, in a cell of 1.96 nm² by 27.5 Å, with a dipole correction. Its k-mesh is 2×2 shifted for structures and 2×2 shifted for energies, which are extrapolated from a Gaussian smearing of 0.2 eV. Each energy had a search for lower electronic states. rev-vdW-DF2's also tested for a magnet, and the other methods have spin only where it found one. Free molecules and solids were relaxed in rev-vdW-DF2 too, in cells and meshes of their own, and each method has one cutoff for them and the slab. Atoms count as bonded within 1.22 times the sum of their covalent radii plus 0.1 Å, and hollows of different stacking aren't told apart. Wavenumbers are with the slab held still, so by the reduced mass the stretch of a bond to one of its atoms is too low, by up to about half where that atom is much the lighter.", "search": "The learned potential PET-MAD relaxed 112 starts, which were made by docking it at random sites. It then tried 96 changes to the lowest. Another learned potential relaxed 144 more starts. DFT relaxed 4 of the proposed structures.", "known_errors": ["Against 9 binding energies of H, O and small molecules on Ru, Rh and Ir, derived from measurements, the mean absolute error was 0.33 eV (29% of the mean size) in rev-vdW-DF2, 0.49 (43%) in r²SCAN+rVV10, 0.33 (29%) in optB88-vdW and 0.29 (25%) in RPBE. In rev-vdW-DF2, all of them were too strong. RPBE's error is mostly that of NH₃ and two alkanes, which it binds too weakly or not at all. In rev-vdW-DF2, 7 differences between them of over 0.2 eV (0.61 on average) were 25% off, and 100% had the right sign. So rev-vdW-DF2 missed our pass mark (0.2 eV and 25%, with differences under 50% off and 85% right in sign). Trends between faces are barely tested. No measured case had a halogen, a precursor or a large ligand, or was on Mo or a compound.", "In all 26 whole reactions that were checked against tabulated enthalpies (of metal halides, carbonyls and RuO₄), all four methods put the way from the gaseous precursor to the film too far uphill, by a mean 1.6 to 1.9 eV a molecule (47% to 57% of the mean size). Their spread doesn't show this error, and how it's shared among the steps is unknown.", "A random 75 early fragments were searched again, about three times as hard and from another seed. In rev-vdW-DF2 that found a state over 0.1 eV lower (3% of a mean formation energy) in 6 of them, by at most 0.8 eV. The larger ones among them had had about 50 to 65 starts on PET-MAD, where later ones have 112."], "first_starts_that_became_something_else_on_PET-MAD": {"Ta((CH3)3CN)(HN(CH3)2)* + NH2*": 6, "Ta((CH3)3CN)(NH2)* + HN(CH3)2*": 2}, "formation_energy_eV": {"reaction": "Ta(solid) + 6 CH4(g) + 3 NH3(g) → Ta((CH3)3CN)(HN(CH3)2)(NH2)* + 7.5 H2(g)", "rev-vdW-DF2": 0.18, "r²SCAN+rVV10": 0.36, "optB88-vdW": -0.2, "RPBE": 3.65, "range": "3.85 eV, 351% of their mean size (0.56 eV without RPBE)", "signs": "differ"}, "in_rev-vdW-DF2": {"bonded": "Ta to 1 N and 4 Ta; N to 1 Ta (×2)", "bonds_to_the_slab_Å": {"Ta1–N(s)": [2.15], "Ta1–Ta(s)": [2.75, 3.06, 3.25, 3.52], "N15–Ta(s)": [2.07], "N26–Ta(s)": [2.22]}, "own_bonds_Å": {"C2–C6": 1.54, "C6–C7": 1.53, "C6–C11": 1.54, "Ta1–N15": 2.0, "C6–N15": 1.49, "Ta1–N20": 2.23, "C16–N20": 1.48, "N20–C22": 1.49, "Ta1–N26": 2.15}, "bader_charge_e": 0.04, "bader_charges_e": {"Ta1": 1.59, "C2": 0.02, "C6": 0.34, "C7": 0.02, "C11": -0.03, "N15": -1.33, "C16": 0.28, "N20": -1.06, "C22": 0.27, "N26": -1.3}, "work_function_eV": {"clean": 4.27, "with_it": 3.15}, "d_band_centre_of_the_bonded_atoms_when_clean_eV": 0.9, "largest_move_of_a_slab_atom_Å": 0.2, "wavenumbers_cm-1": "55 65 68 77 105 110 119 132 151 166 174 181 201 215 217 224 249 266 279 291 348 375 392 416 454 462 473 485 574 638 669 726 759 879 888 892 909 922 992 1004 1008 1014 1042 1089 1156 1194 1195 1197 1230 1331 1348 1367 1373 1386 1412 1413 1417 1423 1428 1435 1439 1445 1449 1452 1455 1491 2884 2920 2926 2934 2941 2943 2952 2984 2994 2997 2997 3012 3025 3029 3033 3037 3311 3402", "poses_and_their_eV_above_it_on_the_structures_mesh": [["Ta to 1 N and 4 Ta; N to 1 Ta (×2)", 0.0], ["Ta to 1 N and 4 Ta; N to 1 Ta (×2)", 0.12], ["Ta to 2 N and 4 Ta; N to 1 Ta (×2)", 0.37]], "structure_Å": "Ta1 0.00 0.00 1.35; C2 -2.99 2.06 3.12; H3 -3.52 2.05 4.08; H4 -3.64 2.51 2.36; H5 -2.10 2.69 3.21; C6 -2.62 0.62 2.71; C7 -3.91 -0.21 2.59; H8 -4.57 0.21 1.82; H9 -4.44 -0.20 3.56; H10 -3.70 -1.24 2.31; C11 -1.73 -0.03 3.79; H12 -1.50 -1.08 3.54; H13 -0.79 0.54 3.92; H14 -2.23 -0.03 4.77; N15 -1.89 0.67 1.41; C16 0.65 2.88 2.69; H17 0.20 2.65 3.66; H18 1.42 3.66 2.84; H19 -0.13 3.25 2.01; N20 1.27 1.66 2.13; H21 1.78 1.93 1.25; C22 2.29 1.11 3.06; H23 1.80 0.79 3.99; H24 3.05 1.87 3.29; H25 2.80 0.26 2.58; N26 0.48 -2.08 1.60; H27 -0.23 -2.81 1.73; H28 1.22 -2.25 2.30; Ta(s) 0.40 0.67 -1.29; Ta(s) -2.08 -1.77 -0.88; Ta(s) 1.25 -2.10 -0.48; Ta(s) -2.23 1.60 -0.41; N(s) 1.77 -0.15 0.14"}, "run_times": ["a search for a fragment's poses with the learned potential PET-MAD (196 atoms): 2,730 s on 16 vCPUs (Intel Xeon).", "relaxations with a learned potential, and not DFT (196 atoms): 55 s on one shared H100.", "rev-vdW-DF2 relaxation of a slab, 4 runs (168 to 196 atoms): 202 to 8,370 s each on 16 vCPUs (AMD EPYC, Intel Xeon).", "a run of the DFT code that needed more memory, 3 runs (168 to 196 atoms): 312 to 3,212 s each on 16 vCPUs (AMD EPYC, Intel Xeon).", "rev-vdW-DF2 relaxation of a slab (196 atoms): 4,241 s on 32 vCPUs (Intel Xeon).", "rev-vdW-DF2 single point on a slab, with a search for lower electronic states, 2 runs (168 to 196 atoms): 890 to 1,024 s each on 32 vCPUs (AMD EPYC).", "r²SCAN+rVV10 single point on a slab, with a search for lower electronic states, 2 runs (168 to 196 atoms): 1,000 to 1,182 s each on 16 vCPUs (Intel Xeon).", "optB88-vdW single point on a slab, with a search for lower electronic states, 2 runs (168 to 196 atoms): 496 to 626 s each on 16 vCPUs (Intel Xeon).", "RPBE single point on a slab, with a search for lower electronic states, 2 runs (168 to 196 atoms): 385 to 431 s each on 16 vCPUs (Intel Xeon).", "rev-vdW-DF2 single point on a slab, with a search for lower electronic states (168 atoms): 192 s on 16 vCPUs (AMD EPYC).", "rev-vdW-DF2 force constants of an adsorbate by finite differences in the DFT code, 5 runs (196 atoms): 3,287 to 6,450 s each on 16 vCPUs (AMD EPYC, Intel Xeon)."]}